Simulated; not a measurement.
{"formula": "La2Ni3AuSb4", "space_group": "P-4m2", "property": "Mössbauer parameters", "of": {"nucleus": "121Sb"}, "method": {"name": "r²SCAN", "program": "dft", "known_error": "In our tests its isomer shifts missed 16 measured ones by 0.5 mm/s on average, and its quadrupole couplings missed 83 measured ones of various elements, three of them Sb's, by 10% in the median."}, "notes": ["The parameters are for atoms at rest. Velocities are for the γ ray of 37.13 keV. The coupling is eQVzz, for the ground level's tabulated quadrupole moment Q of −543 mb (Stone, IAEA, INDC(NDS)-0833, 2021). A site's number counts its element's sites in the structure's order.", "The isomer shift is against InSb, from the density at the nucleus by a straight line that is fitted to the measured shifts of 16 sites. In our tests that line put InSb itself at +0.47 mm/s, and not at zero. How well it ranks similar crystals hasn't been tested.", "Spin–orbit coupling is left out, which can move the gradients at and beside Au and Sb. In our tests it moved some heavy elements' by next to nothing, and Bi's in Bi₂Se₃ by over half."], "structure": {"cell": {"a": 4.591, "c": 10.117}, "sites": [["La", "2g", 0, 0.5, 0.2475], ["Ni", "1a", 0, 0, 0], ["Ni", "2g", 0, 0.5, 0.6125], ["Au", "1b", 0.5, 0.5, 0], ["Sb", "1c", 0.5, 0.5, 0.5], ["Sb", "1d", 0, 0, 0.5], ["Sb", "2g", 0, 0.5, 0.8599]], "relaxed_in": "r²SCAN", "starting_structure": "a calculated one from the Alexandria database"}, "values": {"sites": {"Sb1": {"isomer_shift_mm_per_s": 0.38, "quadrupole_coupling_mm_per_s": 7.93, "Vzz_1e21_V_per_m2": -18.1, "asymmetry": 0, "Vzz_axis": "along c"}, "Sb2": {"isomer_shift_mm_per_s": 0.31, "quadrupole_coupling_mm_per_s": 8.56, "Vzz_1e21_V_per_m2": -19.5, "asymmetry": 0, "Vzz_axis": "along c"}, "Sb3": {"isomer_shift_mm_per_s": 1.79, "quadrupole_coupling_mm_per_s": -3.44, "Vzz_1e21_V_per_m2": 7.84, "asymmetry": 0.62, "Vzz_axis": "at right angles to c"}}, "mean_isomer_shift_mm_per_s": 1.06}, "ground_state": {"method": "r²SCAN", "program": "dft", "energy_above_hull_meV_per_atom": 57, "magnetic_order": "none"}, "notes_on_the_results": {"notes": ["By Löwdin's projections, Sb1's valence shell holds 1.63 s and 3.54 p electrons, of which the p orbital along the axis of Vzz holds 1.32 electrons, and the two across it 1.11 each on average; Sb2's valence shell holds 1.63 s and 3.53 p electrons, of which the p orbital along the axis of Vzz holds 1.32 electrons, and the two across it 1.11 each on average; Sb3's valence shell holds 1.58 s and 3.79 p electrons, of which the p orbital along the axis of Vzz holds 1.23 electrons, and the two across it 1.28 each on average. These counts move charge from anions to cations, so they compare only between sites with like neighbours, and to about 0.03 electron. In our tests such counts followed large changes of a gradient, but not always those of about 10%. In a few test crystals an s electron was worth about −19 mm/s of shift, and a p electron +1."]}, "run_times": {"this_property": ["r²SCAN single point with electric field gradients, 2 runs (10 atoms): 24 s (968 k-points) and 45 s (1,960 k-points) on 16 vCPUs (AMD EPYC).", "r²SCAN single point (10 atoms, 432 k-points): 65 s on 4 vCPUs (AMD EPYC).", "Together these used 23 vCPU-minutes."]}}